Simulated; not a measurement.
{"formula": "Ca2ReN3", "space_group": "C2/c", "property": "plasma frequency and Fermi velocity", "method": {"name": "r²SCAN", "program": "The DFT code and BoltzTraP2 26.3.1", "known_error": "In our tests on 28 metals, its plasma frequencies missed the measured ones by 13% in the median and were mostly too high, most of all in the magnets Fe and FeSn, at 1.7 and 2.6 times the measured."}, "notes": ["BoltzTraP2 interpolated the bands from 11008 irreducible k-points. The sums over the Fermi surface are at 300 K, without spin–orbit coupling. The plasma frequency is Drude's, unscreened. All electrons are taken to have one mean free path λ, which isn't calculated. Correlations that make electrons heavier are left out."], "caution": "Some of these results are doubtful; see the notes after them.", "structure": {"cell": {"a": 5.273, "b": 10.743, "c": 11.978, "beta": 96.82}, "sites": [["Ca", "8f", 0.2177, 0.2021, 0.3609], ["Ca", "8f", 0.238, 0.1117, 0.9226], ["Re", "8f", 0.2081, 0.4932, 0.8302], ["N", "4e", 0, 0.009, 0.25], ["N", "4e", 0, 0.3655, 0.25], ["N", "8f", 0.1916, 0.3305, 0.8775], ["N", "8f", 0.2402, 0.4105, 0.459]], "relaxed_in": "r²SCAN", "starting_structure": "a calculated one from the Alexandria database"}, "values": {"plasma_frequency_eV": 1.0, "rms_fermi_velocity_1e5_m_per_s": 2.42, "resistivity_times_mean_free_path_1e-16_ohm_m2": 132, "lowest_plasma_frequency_eV": 0.7, "highest_plasma_frequency_eV": 1.41, "resistivity_times_mean_free_path_along_best_axis_1e-16_ohm_m2": 76.7, "resistivity_times_mean_free_path_along_worst_axis_1e-16_ohm_m2": 217}, "ground_state": {"method": "r²SCAN", "program": "dft", "energy_above_hull_meV_per_atom": 0, "magnetic_order": "none"}, "notes_on_the_results": {"notes": ["The plasma frequency is 1.41 eV at 11° from a, 0.71 at 11° from the normal to the ab plane and 0.70 along b, with a root mean square of 1.00. On their own k-mesh, these sums have 0.091 states per eV and atom at the Fermi level.", "The resistivity times λ is 76.7 × 10⁻¹⁶ Ω m² at 14° from a, 196 along b and 217 at 14° from the normal to the ab plane, with a harmonic mean of 132.", "In this method it has few carriers, whose number rests on a slight overlap of the bands, so these figures are only rough.", "The remaining notes are on the crystal's structure and ground state.", "The ground state's bands, in r²SCAN, touch or overlap only slightly, and that functional can close a real gap."]}, "run_times": {"this_property": ["r²SCAN single point with band energies, 20 runs (24 atoms, 144 k-points): from 16 s (bands at 75 k-points) to 3.6 min (bands at 1,338 k-points) on 16 vCPUs, summing to 22 min.", "BoltzTraP2, band interpolation and Boltzmann transport, 4 runs (24 atoms, 6 bands): from 2 s (75 irreducible k-points) to 7 s (1,370 irreducible k-points) on 4 vCPUs (Intel Xeon), summing to 14 s.", "BoltzTraP2, band interpolation and Boltzmann transport, 2 runs (24 atoms, 6 bands): 36 s (4,014 irreducible k-points) and 6.5 min (11,008 irreducible k-points) on 32 vCPUs (Intel Xeon).", "Together these used 9.7 vCPU-hours."]}}